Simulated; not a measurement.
{"formula": "Zr3NiPdAuAl3", "space_group": "P-6", "property": "relaxed structure and formation energy", "method": {"name": "r²SCAN", "program": "our DFT code", "known_error": "On alloys and other crystals with few anions or none in our tests, it missed measured formation enthalpies by 0.05 eV per atom and volumes by 1.5% on average. Its competing phases and elements may have used any of our builds. Put on one zero, their energies agreed within 0.13 meV per atom in nine of ten, but about one magnetic run in fifty ended in another state."}, "notes": ["A learned potential took the relaxation's first steps, and DFT finished it. No distortion of lower symmetry was looked for, except any that an order of spins or orbitals brings, so the crystal may be unstable against one.", "The values with spin–orbit coupling rest on a further run, with no atom moved. All the others leave it out. In our tests on six compounds, our DFT code and VASP differed by 0.01 eV per atom on average in the coupling's effect on the formation energy.", "The hull is built from a list of measured and predicted phases of these elements, in the same method. Most of those were relaxed by a learned potential and then loosely by DFT, which in a few left the potential's cell as it was.", "In our tests the cohesive energies of 22 transition metals missed by 0.4 eV per atom on average, and a compound carries its elements' errors in proportion.", "The states at the Fermi level are averaged over about 0.1 eV.", "Our list of phases has no other structure of this formula, so none was compared."], "structure": {"cell": {"a": 6.764, "c": 3.947}, "sites": [["Zr", "3j", 0.0062, 0.4039, 0], ["Ni", "1a", 0, 0, 0], ["Pd", "1d", "1/3", "2/3", 0.5], ["Au", "1f", "2/3", "1/3", 0.5], ["Al", "3k", 0.2359, 0.2379, 0.5]], "relaxed_in": "r²SCAN", "before_relaxation": {"source": "a calculated one from the Open Quantum Materials Database", "space_group": "P-6", "cell": {"a": 7.073, "c": 3.673}, "sites": [["Zr", "3j", 0.0091, 0.397, 0], ["Ni", "1a", 0, 0, 0], ["Pd", "1d", "1/3", "2/3", 0.5], ["Au", "1f", "2/3", "1/3", 0.5], ["Al", "3k", 0.2412, 0.2408, 0.5]]}}, "values": {"formation_energy_eV_per_atom": -0.733, "energy_above_hull_meV_per_atom": 16, "cohesive_energy_eV_per_atom": 5.18, "band_gap_eV": 0.0, "states_at_fermi_level_per_eV_per_atom": 0.52, "unenhanced_sommerfeld_coefficient_mJ_per_K2_per_mol_of_atoms": 1.23, "density_g_per_cm3": 7.61, "volume_Å3_per_atom": 17.38, "magnetic_order": "none", "formation_energy_with_spin_orbit_eV_per_atom": -0.749, "band_gap_with_spin_orbit_eV": 0.0, "states_at_fermi_level_with_spin_orbit_per_eV_per_atom": 0.5, "dimensions_of_bonding": 3, "is_polar": false, "nearest_neighbours_Å": {"Ni–Al": 2.54, "Pd–Al": 2.63, "Au–Al": 2.65, "Zr–Ni": 2.71}, "neighbours": {"Zr": "1 Ni at 2.71 Å, 2 Pd at 2.83 Å, 2 Au at 2.88 Å, 6 Al (2 at 3.05, 2 at 3.10 and 2 at 3.15 Å) and 4 Zr (2 at 3.52 and 2 at 3.64 Å)", "Ni": "6 Al at 2.54 Å and 3 Zr at 2.71 Å", "Pd": "3 Al at 2.63 Å and 6 Zr at 2.83 Å", "Au": "3 Al at 2.65 Å and 6 Zr at 2.88 Å", "Al": "2 Ni at 2.54 Å, 1 Pd at 2.63 Å, 1 Au at 2.65 Å, 2 Al at 2.78 Å and 6 Zr (2 at 3.05, 2 at 3.10 and 2 at 3.15 Å)"}, "shortest_distances_of_other_pairs_Å": {"Pd–Au": 3.9, "Ni–Ni": 3.95, "Pd–Pd": 3.95, "Au–Au": 3.95}, "lowest_mixture_of_other_formulas": [{"formula": "Zr3PdAu2Al3", "space_group": "P-62m", "share_of_atoms": 0.5, "formation_energy_eV_per_atom": -0.78, "structure_is_from": "Alexandria"}, {"formula": "ZrNiAl", "space_group": "P-62m", "share_of_atoms": 0.333, "formation_energy_eV_per_atom": -0.677, "structure_is_from": "the Materials Project"}, {"formula": "ZrPdAl", "space_group": "P-62c", "share_of_atoms": 0.167, "formation_energy_eV_per_atom": -0.801, "structure_is_by_analogy": true}], "energy_above_that_mixture_meV_per_atom": 16}, "notes_on_the_results": {"notes": ["The formation energy is relative to ω-Zr (lower in r²SCAN than its usual form), ferromagnetic fcc Ni, fcc Pd (ferromagnetic in r²SCAN, unlike the real metal; the moments lower that metal by about 10 meV per Pd atom), fcc Au and fcc Al.", "No lower state came from starting with parallel or opposed spins."]}, "run_times": {"relaxation_and_ground_state": ["The learned potential PET-OMat, first guess at the structure, which DFT may not use (9 atoms): 8 s on 4 vCPUs (AMD EPYC).", "Our DFT code, r²SCAN single point, 9 runs (9 atoms): from 9 s (243 k-points, light settings) to 22 s (832 k-points) on 4 vCPUs (AMD EPYC), summing to 2.1 min.", "Our DFT code, r²SCAN single point, 5 runs (spin-polarised, light settings): from 12 s (9 atoms, 243 k-points) to 43 s (18 atoms, 180 k-points) on 16 vCPUs (AMD EPYC), summing to 2.3 min.", "Our DFT code, r²SCAN relaxation (9 atoms, 360 k-points, 6 steps): 13 s on 16 vCPUs (AMD EPYC).", "Our DFT code, r²SCAN single point with band energies (9 atoms, 360 k-points, bands at 186 k-points): 11 s on 16 vCPUs (AMD EPYC).", "Our DFT code, r²SCAN single point with density of states (9 atoms, 200 k-points, 1,600-point k-mesh for the density of states): 9 s on 16 vCPUs (AMD EPYC).", "Our DFT code, r²SCAN+SOC single point with density of states (9 atoms, 200 k-points, 1,600-point k-mesh for the density of states): 29 s on 16 vCPUs (AMD EPYC).", "Together these used 63 vCPU-minutes."]}}